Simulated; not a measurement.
{"formula": "BiCdO3", "space_group": "R3", "property": "Bader charges", "method": {"name": "r²SCAN, with Bader's analysis of the density", "program": "our DFT code", "known_error": "In our tests on over 100 crystals, our DFT code's and VASP's mean charges of an element differed by 0.01 e in the median, and by about 0.3 e at most, in perchlorates, where our DFT code's match a calculation with all the electrons."}, "notes": ["Sites are numbered by element in the order of the structure's list, and are given only where an element's atoms differ by 0.05 e or more.", "A Bader charge is not an oxidation state: in a salt it's usually smaller, and in an alloy it also counts how the atoms share the space.", "Our own script averages the atoms' charges, and gives any maximum of the density on a bond between two like atoms of a non-metal or metalloid to those atoms.", "The values leave out spin–orbit coupling.", "The remaining notes are on the crystal's structure and ground state.", "The gap of an oxide of Zn, Cd, In or tetravalent Sn in r²SCAN is often half the real one."], "values": {"mean_charges_e": {"Bi": 2.24, "Cd": 1.33, "O": -1.19}, "charges_of_unlike_sites_e": {"Bi1": 1.95, "Bi2": 2.53}, "mean_basin_volumes_Å3": {"Bi": 15.7, "Cd": 15.1, "O": 13.7}}, "structure": {"cell": {"a": 5.816, "c": 14.757}, "sites": [["Bi", "3a", 0, 0, 0], ["Bi", "3a", 0, 0, 0.287], ["Cd", "3a", 0, 0, 0.5045], ["Cd", "3a", 0, 0, 0.7756], ["O", "9b", 0.013, 0.3828, 0.5547], ["O", "9b", 0.023, 0.7338, 0.3811]], "relaxed_in": "r²SCAN", "starting_structure": "a calculated one from the Materials Project"}, "ground_state": {"method": "r²SCAN", "program": "our DFT code", "energy_above_hull_meV_per_atom": 22, "magnetic_order": "none"}, "notes_on_the_results": {"notes": ["The remaining notes are on the crystal's structure and ground state.", "Another structure of this formula, one from our own calculations in space group R3 too but with its atoms arranged differently, lies 17 meV per atom below the crystal."]}, "run_times": {"this_property": ["Our DFT code, r²SCAN single point with Bader charges (10 atoms, 320 k-points): 16 s on 4 vCPUs (Intel Xeon)."]}}